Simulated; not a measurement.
{"formula": "LaZr2F11", "space_group": "Ibam", "property": "infrared spectrum", "method": {"name": "r²SCAN, from the harmonic vibrations at Γ and the Born charges", "program": "dft", "known_error": "In our tests of r²SCAN on 200 measured infrared and Raman lines of 41 crystals, half of the frequencies were within 1.6% and nine in ten within 7%, soft ones worst, but no intensity was compared with a measurement."}, "notes": ["By symmetry, the optical modes are 10Ag + 11B1g + 9B2g + 9B3g, seen in Raman spectra alone; 9B1u + 12B2u + 12B3u, seen in infrared spectra alone; and 9Au, seen in neither.", "Only a few kinds of bond are examined in naming a mode's motion, so it may also stretch others.", "The lines are at their harmonic, transverse frequencies. Stability away from Γ wasn't calculated. Intensities are areas, averaged over directions and for a mole of the formula as it's written. A relative one has the largest as 100, and is null where symmetry forbids the line. Brackets give the direction of the field that is absorbed. Only the main shares of the kinetic energy are given.", "The remaining notes are on the crystal's structure and ground state.", "The gap of a halide in r²SCAN is typically 25 to 35% too narrow, by our tests."], "caution": "Some of these results are doubtful; see the notes after them.", "values": {"infrared_active_lines": 33, "strongest_line_cm-1": 464, "its_intensity_km_per_mol": 1480, "total_intensity_km_per_mol": 6374, "highest_polar_longitudinal_frequency_cm-1": 643, "lines": [{"frequency_cm-1": 32, "symmetry": "B3g", "relative_intensity": null, "raman_active": true, "kinetic_energy": "F 95%"}, {"frequency_cm-1": 46, "symmetry": "B1u (∥ c)", "relative_intensity": 0, "raman_active": false, "kinetic_energy": "F 100%"}, {"frequency_cm-1": 50, "symmetry": "B2g", "relative_intensity": null, "raman_active": true, "kinetic_energy": "F 44%, Zr 35%, La 21%"}, {"frequency_cm-1": 72, "symmetry": "B1u (∥ c)", "relative_intensity": 0, "raman_active": false, "kinetic_energy": "F 98%"}, {"frequency_cm-1": 82, "symmetry": "Au", "relative_intensity": null, "raman_active": false, "kinetic_energy": "F 89%"}, {"frequency_cm-1": 88, "symmetry": "B2u (∥ b)", "relative_intensity": 0, "raman_active": false, "kinetic_energy": "F 89%"}, {"frequency_cm-1": 91, "symmetry": "Ag", "relative_intensity": null, "raman_active": true, "kinetic_energy": "F 93%"}, {"frequency_cm-1": 94, "symmetry": "B3g", "relative_intensity": null, "raman_active": true, "kinetic_energy": "La 52%, F 26%, Zr 23%"}, {"frequency_cm-1": 97, "symmetry": "B3g", "relative_intensity": null, "raman_active": true, "kinetic_energy": "F 89%"}, {"frequency_cm-1": 97, "symmetry": "B3u (∥ a)", "relative_intensity": 0, "raman_active": false, "kinetic_energy": "F 98%"}, {"frequency_cm-1": 99, "symmetry": "B2g", "relative_intensity": null, "raman_active": true, "kinetic_energy": "F 95%"}, {"frequency_cm-1": 103, "symmetry": "B1g", "relative_intensity": null, "raman_active": true, "kinetic_energy": "La 72%, Zr 20%"}, {"frequency_cm-1": 106, "symmetry": "Au", "relative_intensity": null, "raman_active": false, "kinetic_energy": "F 94%"}, {"frequency_cm-1": 113, "symmetry": "Au", "relative_intensity": null, "raman_active": false, "kinetic_energy": "F 87%"}, {"frequency_cm-1": 113, "symmetry": "Ag", "relative_intensity": null, "raman_active": true, "kinetic_energy": "F 71%, Zr 29%"}, {"frequency_cm-1": 120, "symmetry": "B3u (∥ a)", "relative_intensity": 0, "raman_active": false, "kinetic_energy": "F 47%, Zr 34%, La 19%"}, {"frequency_cm-1": 125, "symmetry": "B2g", "relative_intensity": null, "raman_active": true, "kinetic_energy": "La 55%, F 45%"}, {"frequency_cm-1": 132, "symmetry": "B3g", "relative_intensity": null, "raman_active": true, "kinetic_energy": "F 71%, Zr 17%"}, {"frequency_cm-1": 136, "symmetry": "B1g", "relative_intensity": null, "raman_active": true, "kinetic_energy": "F 96%"}, {"frequency_cm-1": 139, "symmetry": "B1u (∥ c)", "relative_intensity": 20, "raman_active": false, "kinetic_energy": "La 60%, F 39%"}, {"frequency_cm-1": 141, "symmetry": "Au", "relative_intensity": null, "raman_active": false, "kinetic_energy": "F 97%"}, {"frequency_cm-1": 153, "symmetry": "B3u (∥ a)", "relative_intensity": 5, "raman_active": false, "kinetic_energy": "F 64%, La 29%"}, {"frequency_cm-1": 158, "symmetry": "B2u (∥ b)", "relative_intensity": 24, "raman_active": false, "kinetic_energy": "La 49%, F 46%"}, {"frequency_cm-1": 166, "symmetry": "B1g", "relative_intensity": null, "raman_active": true, "kinetic_energy": "F 70%, Zr 19%"}, {"frequency_cm-1": 174, "symmetry": "B2g", "relative_intensity": null, "raman_active": true, "kinetic_energy": "F 93%"}, {"frequency_cm-1": 178, "symmetry": "B2u (∥ b)", "relative_intensity": 0, "raman_active": false, "kinetic_energy": "F 94%"}, {"frequency_cm-1": 183, "symmetry": "B1g", "relative_intensity": null, "raman_active": true, "kinetic_energy": "F 95%"}, {"frequency_cm-1": 185, "symmetry": "Ag", "relative_intensity": null, "raman_active": true, "kinetic_energy": "F 85%, Zr 15%"}, {"frequency_cm-1": 191, "symmetry": "B1u (∥ c)", "relative_intensity": 0, "raman_active": false, "kinetic_energy": "F 95%"}, {"frequency_cm-1": 194, "symmetry": "B3u (∥ a)", "relative_intensity": 21, "raman_active": false, "kinetic_energy": "F 82%, Zr 18%"}, {"frequency_cm-1": 201, "symmetry": "Ag", "relative_intensity": null, "raman_active": true, "kinetic_energy": "Zr 53%, F 47%"}, {"frequency_cm-1": 205, "symmetry": "Au", "relative_intensity": null, "raman_active": false, "kinetic_energy": "F 87%"}, {"frequency_cm-1": 209, "symmetry": "B2u (∥ b)", "relative_intensity": 4, "raman_active": false, "kinetic_energy": "F 97%"}, {"frequency_cm-1": 210, "symmetry": "B3u (∥ a)", "relative_intensity": 8, "raman_active": false, "kinetic_energy": "F 64%, Zr 29%"}, {"frequency_cm-1": 210, "symmetry": "B3g", "relative_intensity": null, "raman_active": true, "kinetic_energy": "F 95%"}, {"frequency_cm-1": 214, "symmetry": "B1g", "relative_intensity": null, "raman_active": true, "kinetic_energy": "F 92%"}, {"frequency_cm-1": 219, "symmetry": "B2u (∥ b)", "relative_intensity": 9, "raman_active": false, "kinetic_energy": "F 75%, Zr 21%"}, {"frequency_cm-1": 222, "symmetry": "B2g", "relative_intensity": null, "raman_active": true, "kinetic_energy": "F 92%"}, {"frequency_cm-1": 222, "symmetry": "B3u (∥ a)", "relative_intensity": 25, "raman_active": false, "kinetic_energy": "F 55%, Zr 31%"}, {"frequency_cm-1": 232, "symmetry": "B1u (∥ c)", "relative_intensity": 0, "raman_active": false, "kinetic_energy": "F 98%"}, {"frequency_cm-1": 247, "symmetry": "B2g", "relative_intensity": null, "raman_active": true, "kinetic_energy": "F 96%"}, {"frequency_cm-1": 249, "symmetry": "Ag", "relative_intensity": null, "raman_active": true, "kinetic_energy": "F 92%"}, {"frequency_cm-1": 256, "symmetry": "B1u (∥ c)", "relative_intensity": 2, "raman_active": false, "kinetic_energy": "F 99%"}, {"frequency_cm-1": 257, "symmetry": "B2u (∥ b)", "relative_intensity": 6, "raman_active": false, "kinetic_energy": "F 54%, Zr 35%"}, {"frequency_cm-1": 258, "symmetry": "B3g", "relative_intensity": null, "raman_active": true, "kinetic_energy": "F 53%, Zr 28%, La 20%"}, {"frequency_cm-1": 266, "symmetry": "Au", "relative_intensity": null, "raman_active": false, "kinetic_energy": "F 72%, Zr 28%"}, {"frequency_cm-1": 270, "symmetry": "B1g", "relative_intensity": null, "raman_active": true, "kinetic_energy": "F 66%, Zr 24%"}, {"frequency_cm-1": 273, "symmetry": "Ag", "relative_intensity": null, "raman_active": true, "kinetic_energy": "Zr 56%, F 44%"}, {"frequency_cm-1": 280, "symmetry": "B3u (∥ a)", "relative_intensity": 2, "raman_active": false, "kinetic_energy": "F 91%"}, {"frequency_cm-1": 290, "symmetry": "B1u (∥ c)", "relative_intensity": 1, "raman_active": false, "kinetic_energy": "F 57%, Zr 34%"}, {"frequency_cm-1": 306, "symmetry": "B2u (∥ b)", "relative_intensity": 0, "raman_active": false, "kinetic_energy": "F 65%, Zr 33%"}, {"frequency_cm-1": 308, "symmetry": "B2g", "relative_intensity": null, "raman_active": true, "kinetic_energy": "F 64%, Zr 23%"}, {"frequency_cm-1": 312, "symmetry": "B1g", "relative_intensity": null, "raman_active": true, "kinetic_energy": "F 73%, Zr 24%"}, {"frequency_cm-1": 318, "symmetry": "Ag", "relative_intensity": null, "raman_active": true, "kinetic_energy": "F 100%"}, {"frequency_cm-1": 321, "symmetry": "B3g", "relative_intensity": null, "raman_active": true, "kinetic_energy": "F 97%"}, {"frequency_cm-1": 323, "symmetry": "Au", "relative_intensity": null, "raman_active": false, "kinetic_energy": "F 100%"}, {"frequency_cm-1": 347, "symmetry": "B3u (∥ a)", "relative_intensity": 0, "raman_active": false, "kinetic_energy": "F 94%"}, {"frequency_cm-1": 352, "symmetry": "B2u (∥ b)", "relative_intensity": 6, "raman_active": false, "kinetic_energy": "F 83%, Zr 17%"}, {"frequency_cm-1": 354, "symmetry": "B1g", "relative_intensity": null, "raman_active": true, "kinetic_energy": "Zr 50%, F 49%"}, {"frequency_cm-1": 396, "symmetry": "B2u (∥ b)", "relative_intensity": 0, "raman_active": false, "kinetic_energy": "F 89%", "motion": "stretches Zr–F"}, {"frequency_cm-1": 409, "symmetry": "B3u (∥ a)", "relative_intensity": 5, "raman_active": false, "kinetic_energy": "F 97%", "motion": "stretches Zr–F"}, {"frequency_cm-1": 421, "symmetry": "B1u (∥ c)", "relative_intensity": 9, "raman_active": false, "kinetic_energy": "F 98%", "motion": "stretches Zr–F"}, {"frequency_cm-1": 422, "symmetry": "Ag", "relative_intensity": null, "raman_active": true, "kinetic_energy": "F 79%, Zr 21%", "motion": "stretches Zr–F"}, {"frequency_cm-1": 423, "symmetry": "B1g", "relative_intensity": null, "raman_active": true, "kinetic_energy": "F 81%, Zr 18%", "motion": "stretches Zr–F"}, {"frequency_cm-1": 425, "symmetry": "B3g", "relative_intensity": null, "raman_active": true, "kinetic_energy": "F 100%", "motion": "stretches Zr–F"}, {"frequency_cm-1": 429, "symmetry": "B2g", "relative_intensity": null, "raman_active": true, "kinetic_energy": "F 96%", "motion": "stretches Zr–F"}, {"frequency_cm-1": 441, "symmetry": "Au", "relative_intensity": null, "raman_active": false, "kinetic_energy": "F 75%, Zr 25%", "motion": "stretches Zr–F"}, {"frequency_cm-1": 447, "symmetry": "B1g", "relative_intensity": null, "raman_active": true, "kinetic_energy": "F 73%, Zr 27%", "motion": "stretches Zr–F"}, {"frequency_cm-1": 451, "symmetry": "B1u (∥ c)", "relative_intensity": 94, "raman_active": false, "kinetic_energy": "F 77%, Zr 23%", "motion": "stretches Zr–F"}, {"frequency_cm-1": 454, "symmetry": "B2u (∥ b)", "relative_intensity": 2, "raman_active": false, "kinetic_energy": "F 86%", "motion": "stretches Zr–F"}, {"frequency_cm-1": 460, "symmetry": "B3u (∥ a)", "relative_intensity": 15, "raman_active": false, "kinetic_energy": "F 79%, Zr 20%", "motion": "stretches Zr–F"}, {"frequency_cm-1": 461, "symmetry": "Ag", "relative_intensity": null, "raman_active": true, "kinetic_energy": "F 91%", "motion": "stretches Zr–F"}, {"frequency_cm-1": 462, "symmetry": "B3g", "relative_intensity": null, "raman_active": true, "kinetic_energy": "F 75%, Zr 25%", "motion": "stretches Zr–F"}, {"frequency_cm-1": 464, "symmetry": "B2u (∥ b)", "relative_intensity": 100, "raman_active": false, "kinetic_energy": "F 84%, Zr 16%", "motion": "stretches Zr–F"}, {"frequency_cm-1": 465, "symmetry": "B2g", "relative_intensity": null, "raman_active": true, "kinetic_energy": "F 74%, Zr 26%", "motion": "stretches Zr–F"}, {"frequency_cm-1": 480, "symmetry": "B3u (∥ a)", "relative_intensity": 68, "raman_active": false, "kinetic_energy": "F 92%", "motion": "stretches Zr–F"}, {"frequency_cm-1": 554, "symmetry": "Au", "relative_intensity": null, "raman_active": false, "kinetic_energy": "F 100%", "motion": "stretches Zr–F"}, {"frequency_cm-1": 595, "symmetry": "B3u (∥ a)", "relative_intensity": 0, "raman_active": false, "kinetic_energy": "F 98%", "motion": "stretches Zr–F"}, {"frequency_cm-1": 602, "symmetry": "Ag", "relative_intensity": null, "raman_active": true, "kinetic_energy": "F 98%", "motion": "stretches Zr–F"}, {"frequency_cm-1": 623, "symmetry": "B1g", "relative_intensity": null, "raman_active": true, "kinetic_energy": "F 97%", "motion": "stretches Zr–F"}, {"frequency_cm-1": 640, "symmetry": "B2u (∥ b)", "relative_intensity": 0, "raman_active": false, "kinetic_energy": "F 100%", "motion": "stretches Zr–F"}]}, "structure": {"cell": {"a": 7.811, "b": 10.144, "c": 11.139}, "sites": [["La", "4a", 0, 0, 0.25], ["Zr", "8j", 0.1317, 0.3195, 0], ["F", "4d", 0.5, 0, 0], ["F", "8j", 0.1306, 0.7197, 0], ["F", "16k", 0.1027, 0.1869, 0.1353], ["F", "16k", 0.2371, 0.0772, 0.3725]], "relaxed_in": "r²SCAN", "starting_structure": "a calculated one from the Materials Project"}, "ground_state": {"method": "r²SCAN", "program": "dft", "energy_above_hull_meV_per_atom": 11, "magnetic_order": "none"}, "notes_on_the_results": {"notes": ["The second strongest line, at 451 cm⁻¹, is 94% as strong as the strongest, so a small error could make them change places.", "The Born charges, as means over directions and each element's atoms, are 4.36 for La, 4.99 for Zr and −1.30 for F. A line's dipole needn't follow from the mean Born charges, since their principal values run from −2.87 to −0.50 for F."]}, "run_times": {"this_property": ["r²SCAN DFPT Γ-point phonons, permittivity and Born charges with their ground state (28 atoms, 3×3×3 k-mesh, further k-points of its own for the field's response): 66 s on 16 vCPUs (AMD EPYC)."]}}